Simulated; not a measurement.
{"formula": "GaAlTe2", "space_group": "P-6m2", "property": "point defect", "of": {"defect": "Te vacancy", "site": ["Te", "2i", "2/3", "1/3", 0.144]}, "method": {"name": "r²SCAN+rVV10 supercell at one k-point, searched from several starting structures in PBEsol, corrected for its size, and set against HSE06's band edges", "program": "VASP 6.6.1, with our DFT code for the band edges and the permittivity, and pydefect 0.10.1 for the correction", "known_error": "Seven anion vacancies' levels were 0.6 eV from measured ones on average; formation energies were 0.5 eV off for Schottky and Frenkel pairs, nearly all in halides, and a like calculation of neutral oxygen vacancies was 0.8 eV off."}, "notes": ["Only the nearest neighbours are listed, so longer bonds may be left out.", "The remaining notes are on the crystal's structure and ground state.", "Without spin–orbit coupling, a narrow gap in r²SCAN+rVV10 of a compound of Sb, Te, Hg or Tl can be too wide as well as too narrow."], "caution": "Some of these results are doubtful; see the notes after them.", "values": {"host_band_gap_eV": 1.2, "stable_charges": [0, -1], "further_charges_may_be_stable": true, "transition_levels": [{"charges": "0/-1", "above_valence_band_eV": 0.57, "below_conduction_band_eV": 0.63}], "formation_energy_with_fermi_level_at_valence_band_top_eV": {"0": 1.94, "-1": 2.51}, "formation_energy_with_fermi_level_in_mid_gap_eV": 1.91, "growth_for_these_energies": {"favours_the_defect": "most", "chemical_potentials_from_elements_at_0_K_eV": {"Te": -0.85}, "in_equilibrium_with": ["the phases into which the crystal would decompose, in its place", "elemental Ga", "solid Al₇Te₁₀ from the Materials Project", "solid Ga₂AlTe₃ from OQMD"]}, "unpaired_electrons": {"0": 0, "-1": 1}, "capture_of_a_carrier": {"charge_before": 0, "captures": "electron", "zero_phonon_line_eV": 0.63, "relaxation_energy_eV": 0.34, "mean_phonon_energy_meV": 12, "huang_rhys_factor": 28.5, "classical_barrier_to_nonradiative_capture_eV": 0.06, "emission_peak_if_radiative_eV": null, "emission_width_at_300_K_eV": null}}, "structure": {"cell": {"a": 4.076, "c": 17.142}, "sites": [["Ga", "2g", 0, 0, 0.0708], ["Al", "2h", "1/3", "2/3", 0.4253], ["Te", "2g", 0, 0, 0.3513], ["Te", "2i", "2/3", "1/3", 0.144]], "relaxed_in": "r²SCAN+rVV10", "starting_structure": "a calculated one, made by putting other elements into a structure from the Materials Project or the Crystallography Open Database and relaxing it with the learned potential PET-OMat"}, "ground_state": {"method": "r²SCAN+rVV10", "program": "our DFT code", "energy_above_hull_meV_per_atom": 14, "magnetic_order": "none"}, "notes_on_the_results": {"notes": ["Charges from +2 to −2 were calculated, in a supercell of 56 atoms whose images lie 10.8 Å apart. There, at one mean-value k-point, away from Γ, VASP relaxed 16 defect structures with PBEsol, and then, with r²SCAN+rVV10, the best at each charge that the defect held. A relaxation stops, often at its first step in the second functional, once it is predicted to gain under 4 meV more in the first or 8 meV in the second, and that gain is counted. One that runs out of steps may have up to 50 meV left. The size correction (after Kumagai and Oba) uses a static permittivity taken as 6.7 to 10.7 by axis. In our DFT code's perturbation theory with r²SCAN a polar vibration is too near zero in frequency to fix the permittivity, and that vibration is taken as real and very soft. Of two sites it is on the one that is lowest at a charge of 0, by 0.26 eV in PBEsol. Its other charges were started only there, and on another site its levels may differ.", "Aligned by the mean electrostatic potential, HSE06's valence-band top lies 0.20 eV below r²SCAN+rVV10's, and its conduction-band bottom 0.21 eV above r²SCAN+rVV10's, whose gap is 0.80 eV with the supercell's settings. These values leave out spin–orbit coupling, which narrows the ground state's gap by 0.08 eV. Unless it is said below, a deep level stays put while those edges move, so its depth changes by that edge's shift.", "It isn't clear whether one of its orbitals shifts with a band edge from r²SCAN to HSE06, which leaves its level (−1/−2) unsettled.", "At a charge of 0, its 3 nearest Ga (at first 2.67 Å away) move by 0.2 to 0.6 Å inwards. At a charge of −1, with one unpaired electron and 49% of the atoms' spin on three Ga, its 3 nearest Ga (at first 2.67 Å away) move by 0.4 to 0.7 Å inwards. At a charge of −2, one Ga atom nearby moves 1.1 Å towards the site, and then has 3 Ga at 2.49 to 2.61 Å, while 2 other Ga atoms move 0.6 Å towards the site.", "These energies put the crystal 12 meV per atom above its competing phases of other formulas, which is within the functional's error, so it is taken as level with them, which narrows the chemical potentials' range or fixes them.", "At a charge of 0 the defect can capture an electron from the conduction-band bottom, which frees 0.63 eV. The atoms then move, by 5.9 amu^½ Å in mass-weighted distance, and give 0.34 eV to phonons, so the emission peaks at 0.29 eV. Of that relaxation, 0.03 eV is the correction for the cell's size, mostly for the ions' polarisation beyond it. The motion and its forces are only those within the cell. By the forces that set off that motion, the phonons' mean energy is 12 meV, and so the Huang–Rhys factor is 29. That makes the band 0.15 eV wide at half its height in the cold, and 0.31 eV at 300 K. The two states' parabolas cross 0.06 eV up, which is the classical barrier to capture without light. Any error in HSE06's gap passes into these energies. Stiff modes rule the phonons' mean energy, so the Huang–Rhys factor is a lower bound. By these energies so much of what the capture frees goes to phonons that it would hardly give light, so its peak and width are only for information. In our tests in GaN, this method's emission peaks were 0.15 to 0.9 eV too low.", "The energy at a charge of −2 turns on whether one of its orbitals shifts with a band edge from r²SCAN to HSE06, so neither that nor its levels are settled. Whether a charge more negative than −1 is stable isn't known, since that turns on an energy that this method can't give.", "These numbers aren't settled, and are only for information. With the Fermi level at the valence-band top, the formation energy came out at 3.32 eV at a charge of −2. Counted from the valence-band top, the runs put the level (−1/−2) at 0.81 eV.", "With the Fermi level at the valence-band top, the formation energy is 3.10 eV at a charge of +2. By these runs that charge is never stable, and in a larger cell the defect may not keep it.", "The remaining notes are on the crystal's structure and ground state.", "The crystal lies 14 meV per atom above another structure of this formula, one from our own calculations in space group Cm."]}, "run_times": {"this_property": ["Our DFT code, r²SCAN single point, 2 runs (8 atoms): 11 s (72 k-points) and 16 s (243 k-points) on 4 vCPUs (AMD EPYC).", "Our DFT code, r²SCAN single point with band energies, 2 runs (8 atoms, 128 k-points): 17 s (bands at 18 k-points) and 32 s (bands at 79 k-points) on 4 vCPUs (AMD EPYC).", "Our DFT code, HSE06 single point with band energies (8 atoms, 98 k-points, bands at 2 k-points): 73 s on 16 vCPUs (AMD EPYC).", "Our DFT code, r²SCAN single point with band energies (8 atoms, 98 k-points, bands at 4 k-points): 9 s on 4 vCPUs (AMD EPYC).", "Our DFT code, r²SCAN DFPT Γ-point phonons, permittivity and Born charges with their ground state (8 atoms, 128 k-points, 363-point k-mesh for the density and further k-points of its own for the field's response): 65 s on 16 vCPUs (AMD EPYC).", "pydefect, finite-size charge corrections, 17 runs: 2 to 4 s each on 4 vCPUs (AMD EPYC), summing to 50 s.", "Its runs, timed or not, include those on the perfect crystal, and any on an element, but not those behind its hull of competing phases."]}}